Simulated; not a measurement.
{"formula": "LaSnOS2", "space_group": "P4/nmm", "property": "optical response and colour of a metal", "method": {"name": "r²SCAN", "program": "dft", "known_error": "In our tests on 21 metals, its reflectance near 633 nm missed the measured one by 4 percentage points in the median, but by 19 to 28 in copper, TiN and AuAl₂, and in an earlier test by 38 in VN."}, "notes": ["The spectrum is that of independent particles, without local fields or spin–orbit coupling. The free electrons' damping isn't calculated, but taken as 0.1 eV. The transitions between bands are smeared by 0.1 eV, and their lifetimes, which would smooth peaks and dips, are left out.", "A reflectance is a flat surface's at normal incidence, and the colour is that of its mirror reflection in daylight. They and ε are means over polarisations. The film is free-standing and has that mean ε, and the sunlight is AM1.5G. The sphere is far smaller than the wavelength, and a value for a range is a mean over photon energy. The dip is the lowest clear local minimum from 390 to 750 nm, and its place is only rough.", "r²SCAN misplaces the f levels of La, so the transitions from or to them are unreliable.", "The lowest plasmon is taken as the first energy at which ε₁ rises through zero with an ε₂ under 2, or under 5 if that zero is sharp. The strongest peak of energy loss can lie far higher."], "structure": {"origin_choice": 2, "cell": {"a": 3.962, "c": 13.731}, "sites": [["La", "2c", 0.25, 0.25, 0.0935], ["Sn", "2c", 0.25, 0.25, 0.6215], ["O", "2a", 0.75, 0.25, 0], ["S", "2c", 0.25, 0.25, 0.3999], ["S", "2c", 0.25, 0.25, 0.7977]], "relaxed_in": "r²SCAN", "starting_structure": "a calculated one from the Alexandria database"}, "values": {"unscreened_plasma_energy_of_free_electrons_eV": 3.28, "least_unscreened_plasma_energy_over_polarisations_eV": 0.21, "polarisation_of_plasmon_and_onset": "across c", "lowest_plasmon_eV": 1.27, "interband_onset_eV": 1.19, "width_of_clear_window_above_plasmon_eV": 0.0, "reflectance_percent": {"450 nm": 21, "550 nm": 23, "633 nm": 25, "650 nm": 25}, "permittivity_at_633_nm": {"ε1": 5.1, "ε2": 5.2}, "dip_in_reflectance": {"wavelength_nm": 460, "reflectance_percent": 20}, "interband_ε2": {"0.5 eV": 0.93, "0.75 eV": 0.92, "1 eV": 0.89, "1.25 eV": 2.0, "1.5 eV": 3.7, "2 eV": 5.0, "3 eV": 4.4, "5 eV": 6.1}, "colour_CIELAB": {"L*": 55, "a*": 2, "b*": 3, "C*": 3}, "sunlight_absorbed_by_an_opaque_piece_percent": 67, "daylight_through_a_10_nm_film_percent": 61, "width_of_hyperbolic_range_eV": 0.87, "absorption_of_a_small_sphere_in_water_um2_per_um3": {"400 to 700 nm": 11, "700 to 1350 nm": 13}, "mean_interband_ε2_from_800_to_2500_nm": 1.7}, "ground_state": {"method": "r²SCAN", "program": "dft", "energy_above_hull_meV_per_atom": 81, "magnetic_order": "none"}, "notes_on_the_results": {"notes": ["The free electrons' plasma energy is 3.28 eV (4.0 across c and 0.2 along c). The plasmon is given for light polarised across c, where the crystal conducts best. With the transitions between bands, the lowest plasmon lies at 1.27 eV, where that polarisation's ε₁ rises through zero and ε₂, with the free electrons' part, is 2.0. With such a loss a zero counts only if its width is under a fifth of its energy, and this one's width is 0.23 eV, which depends on the assumed damping. By axis, the lowest plasmons are: 1.27 eV across c and none under 8 eV along c.", "Up to 8 eV, the mean ε₂ of the transitions between bands has 5 peaks, of which the lowest in energy and the most prominent are 2.0 at 0.6 eV, 5.2 at 1.9 eV, 8.2 at 4.5 eV and 7.0 at 6.0 eV. For light polarised across c, the ε₂ of the transitions between bands first reaches 1 at 1.19 eV. It is over 1 at the plasmon, so no clear window, in which it would stay under 1, opens there.", "At 633 nm, depending on the polarisation, it reflects 23% across c and 29% along c, a contrast of 7 points by the unrounded values.", "Between 0.5 and 5 eV, a small sphere of it in water absorbs with its most prominent peak at 1.11 eV, where its cross-section for each volume is 41 μm² per μm³ and ε is −3.4 + 1.9i for the polarisation that absorbs most. The sphere's plasmon needs ε₁ near −3.5 and a small ε₂.", "From 0.3 eV, the lowest energy that is looked at, to 1.17 eV the crystal is hyperbolic: ε₁ is negative for one polarisation and positive for another, and in both larger in size than ε₂. The loss matters least at 0.76 eV, where ε is −19 + 4.0i across c and 7.7 + 1.6i along c. Its upper end is set by the negative ε₁, and just beyond it ε is −1.8 + 1.9i across c."]}, "run_times": {"this_property": ["r²SCAN single point with independent-particle optics (10 atoms, 288 k-points, 130 bands, k·p interpolation between the k-points): 87 s on 4 vCPUs (AMD EPYC)."]}}